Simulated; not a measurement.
{"formula": "CaLaPH2", "space_group": "Cmcm", "property": "relaxed structure and formation energy", "method": {"name": "r²SCAN", "program": "dft", "known_error": "On compounds other than oxides and halides in our tests, it missed measured formation enthalpies by 0.06 eV per atom and volumes by 1.6% on average. Its competing phases and elements may have used any of our builds. Put on one zero, their energies agreed within 0.13 meV per atom in nine of ten, but about one magnetic run in fifty ended in another state."}, "notes": ["A learned potential took the relaxation's first steps, and DFT finished it. No distortion of lower symmetry was looked for, except any that an order of spins or orbitals brings, so the crystal may be unstable against one.", "The hull is built from a list of measured and predicted phases of these elements, in the same method. Most of those were relaxed by a learned potential and then loosely by DFT, which in a few left the potential's cell as it was.", "The formation energy leaves out zero-point energy, which matters with so much hydrogen.", "Our list of phases has no other structure of this formula, so none was compared."], "values": {"formation_energy_eV_per_atom": -1.077, "energy_above_hull_meV_per_atom": 55, "cohesive_energy_eV_per_atom": 3.89, "band_gap_eV": 0.78, "gap_is_direct": true, "least_direct_gap_eV": 0.78, "density_g_per_cm3": 3.96, "volume_Å3_per_atom": 17.8, "magnetic_order": "none", "dimensions_of_bonding": 3, "is_polar": false, "nearest_neighbours_Å": {"Ca–H": 2.29, "La–H": 2.48, "Ca–P": 2.86}, "neighbours": {"Ca": "2 H at 2.29 Å (180° apart) and 4 P at 2.86 Å [CaH₂P₄ octahedron, angles 82 to 98°]", "La": "6 H (4 at 2.48 and 2 at 2.55 Å), 3 P (2 at 3.04 and 1 at 3.69 Å, the nearest two 82° apart) and 2 Ca at 3.64 Å [2 more P at 4.22 Å]", "P": "4 Ca at 2.86 Å and 3 La (2 at 3.04 and 1 at 3.69 Å)", "H": "1 Ca at 2.29 Å and 3 La (2 at 2.48 and 1 at 2.55 Å)"}, "shortest_distances_of_other_pairs_Å": {"Ca–Ca": 3.72}, "lowest_mixture_of_other_formulas": [{"formula": "CaH2", "space_group": "Pnma", "share_of_atoms": 0.6, "formation_energy_eV_per_atom": -0.673, "structure_is_from": "the Materials Project"}, {"formula": "LaP", "space_group": "Fm-3m", "share_of_atoms": 0.4, "formation_energy_eV_per_atom": -1.823, "structure_is_from": "the Materials Project"}], "energy_above_that_mixture_meV_per_atom": 55}, "structure": {"cell": {"a": 4.004, "b": 11.962, "c": 7.432}, "sites": [["Ca", "4a", 0, 0, 0], ["La", "4c", 0, 0.2618, 0.25], ["P", "4c", 0, 0.5704, 0.25], ["H", "8f", 0, 0.1866, 0.5714]], "relaxed_in": "r²SCAN", "before_relaxation": {"source": "a calculated one from the Alexandria database", "space_group": "Cmcm", "cell": {"a": 4.014, "b": 11.993, "c": 7.323}, "sites": [["Ca", "4a", 0, 0, 0], ["La", "4c", 0, 0.2634, 0.25], ["P", "4c", 0, 0.574, 0.25], ["H", "8f", 0, 0.1867, 0.5713]]}}, "notes_on_the_results": {"notes": ["Through its 4 P and 2 H, Ca shares faces with 2 La, edges with 4 Ca and 4 La, and corners with 4 Ca (Ca–P–Ca 146°) and 4 La. Through its 3 P and 6 H, La shares faces with 2 Ca and 2 La, edges with 4 Ca and 4 La, and corners with 4 Ca and 4 La.", "The formation energy is relative to fcc Ca, double hcp La, black P (measured enthalpies usually start from red P or else from white P, which lies higher) and H₂ molecules.", "No moments survive from a start with parallel spins.", "The band gap is direct, at the zone-boundary point k = (0, 1, 0). Here k is in the reciprocal axes of the conventional cell.", "At its size, the gap in r²SCAN is typically 20 to 40% too narrow, by our tests, and can be under half the real one."]}, "run_times": {"relaxation_and_ground_state": ["The learned potential PET-MAD, first guess at the structure, which DFT may not use (10 atoms): 10 s on 4 vCPUs (Intel Xeon).", "r²SCAN single point, 3 runs (10 atoms): from 16 s (48 k-points, spin-polarised) to 21 s (320 k-points) on 4 vCPUs (Intel Xeon), summing to 55 s.", "r²SCAN relaxation (10 atoms, 96 k-points, 6 steps): 24 s on 4 vCPUs (Intel Xeon).", "r²SCAN single point with band energies (10 atoms, 144 k-points, bands at 166 k-points): 7 s on 16 vCPUs (Intel Xeon).", "r²SCAN single point with band energies (10 atoms, 144 k-points, bands at 23 k-points): 10 s on 4 vCPUs (Intel Xeon).", "Together these used 8.5 vCPU-minutes."]}}